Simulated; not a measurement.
{"material": "YSi on BeTe(110)", "family": "semiconductors under one contact", "design": {"semiconductor": "BeTe", "face": "(110)", "contact": "YSi"}, "name": "YSi on BeTe(110)", "semiconductor": "BeTe", "semiconductor_face": "(110)", "contact": "YSi", "contact_structure": "CrB type", "contact_space_group": "Cmcm", "spin": "none, so any magnetic order is left out", "terminating_element": null, "segregated_element": null, "method": "Periodic cells of alternating semiconductor and contact, each with two interfaces and its own orientation of the contact, which takes the strain. The learned potential PET-MAD chose each cell's endings and arrangement. Our DFT code then relaxed all but the semiconductor's middle in r²SCAN (PAW, 480 eV). A barrier joins r²SCAN's Fermi level to the bulk's HSE06 band edges through the electrostatic potential in that middle, with spin–orbit coupling in the valence edge. It and the interface energy are means of the cell's two interfaces. The interface energy is against the bulk semiconductor and the strained contact, whose strain energy is the learned potential's, at the chemical potentials given, which are in the middle of any range that is left free, and against the pure element for any added atoms. That with no reservoir has each cell at the potentials that favour it least, of those that the two crystals allow. A relaxation has settled once its forces are under 0.12 eV/Å and the next step promises under 0.03 eV, or once they are under 0.35 eV/Å and two steps have gained under 0.03 eV.", "check_against_measurements": {"summary": "The calculated electron barriers were compared with 84 published values, for cleanly laid metals and a few silicides on 16 semiconductors, and their difference between two semiconductors under one contact was 0.42 eV off (root mean square), or 0.38 eV without two partly finished cases. Diamond, SiC, GaN and ZnO were then set aside, as their barriers had been 0.6 to 1.2 eV off in separate checks of changing the contact, and on the other eleven it was 0.30 eV off, against 0.58 eV for predicting none, with barriers that were 0.16 eV too low on average, and nearly 0.4 eV on ZnS, ZnTe and CdTe. The difference between two contacts on one III–V crystal was worse than predicting none, and so was that between two nitrides or other such compounds on Si or Ge. On Ge, counting a later comparison, six of the seven contacts that were calculated under 0.35 eV measure 0.49 to 0.60. The ordered alloys, InAs, GaSb, AlSb, AlP, BP, BAs, BeTe, CdSe, the polar faces of CdS, compound contacts on any of these but Si and Ge, hole barriers, interface energies and the effect of changing the face are unchecked.", "properties": {"electron barrier": {"bar": "missed, with an error in a change of 0.42 eV, against a bar of 0.40 and 1.50 for predicting no change, once two partly finished cases are counted", "least_change_taken_as_resolved": "0.45 eV"}}, "failed": {"a barrier's change between two contacts on one III–V crystal": "an error in a change of 0.22 eV, against a bar of 0.40 and 0.17 for predicting no change", "a barrier's change between two nitrides or other such compounds on Si or Ge": "an error in a change of 0.36 eV, against a bar of 0.40 and 0.26 for predicting no change"}}, "notes": ["every interface is clean and at 0 K; the search lets the outer 3 to 4 Å of each crystal mix, which for a reactive metal can take up most or all of the contact, as that may be only 11 Å thick", "the search is short and can miss the lowest arrangement, and the barriers have no image lowering or band bending", "the k-mesh is shifted to leave out the zone's centre, so states at a band's very edge aren't sampled; a negative barrier means that the Fermi level lies in the band, and its size is rough", "VASP supplied the band edges' small steps from the k-mesh to the true extrema, and the spin–orbit shift"], "caution": "Some of these results are doubtful; see the notes after them.", "electron_barrier_eV": 1.25, "hole_barrier_eV": 1.16, "hse06_band_gap_eV": 2.41, "interface_energy_J_per_m2": -0.92, "interface_energy_with_no_reservoir_J_per_m2": 0.06, "values_are": "means over the cells", "cells_without_a_result": 0, "barrier_standard_error_eV": 0.14, "barrier_standard_error_is": "from the 0.14 eV by which such a contact's cells usually scatter", "chemical_potentials_against_the_elements_eV": {"Be": -0.47, "Te": -0.47, "Y": -0.92, "Si": -0.92}, "cells": [{"contact_face": "(110)", "contact_strains_percent": [4.2, -0.7], "area_angstrom2": 45.3, "formula": "Be22Si12Te26Y16", "electron_barrier_eV": 1.25, "hole_barrier_eV": 1.16, "interface_energy_J_per_m2": -0.92, "k_mesh": [4, 4, 1], "largest_force_eV_per_angstrom": 0.053, "relaxation_settled": true, "thickest_mixed_layer_angstrom": 0.0, "contact_atoms": 28, "contact_atoms_over_3.6_angstrom_from_the_semiconductors": 20, "structure_from_the_learned_potential": {"lattice_angstrom": [[4.002, 5.66, 0.0], [-4.002, 5.66, 0.0], [1.991, 1.862, 38.659]], "species": ["Si", "Si", "Si", "Si", "Y", "Y", "Y", "Y", "Te", "Te", "Te", "Te", "Be", "Be", "Be", "Be", "Te", "Te", "Te", "Te", "Be", "Be", "Te", "Te", "Be", "Be", "Te", "Te", "Be", "Be", "Te", "Te", "Be", "Be", "Te", "Te", "Be", "Be", "Te", "Te", "Be", "Be", "Te", "Te", "Be", "Be", "Te", "Te", "Be", "Be", "Be", "Be", "Te", "Te", "Te", "Te", "Y", "Y", "Y", "Y", "Si", "Si", "Si", "Si", "Y", "Y", "Y", "Y", "Si", "Si", "Si", "Si", "Y", "Y", "Y", "Y"], "cartesian_positions_angstrom": [[0.004, 2.9, -15.709], [0.004, 8.561, -15.709], [-1.995, 7.111, -15.024], [2.007, 7.111, -15.024], [2.005, 4.357, -14.168], [-1.997, 4.357, -14.168], [0.003, 7.223, -12.832], [0.003, 1.562, -12.832], [0.003, 10.03, -11.911], [0.003, 4.37, -11.911], [2.006, 7.098, -10.084], [-1.996, 7.098, -10.084], [0.005, 11.338, -9.866], [0.005, 5.678, -9.866], [2.003, 8.483, -8.018], [-2.0, 8.482, -8.018], [0.002, 9.877, -7.969], [0.002, 4.217, -7.969], [-2.001, 7.075, -6.004], [2.001, 7.075, -6.004], [-4.002, 5.66, -6.004], [0.0, 5.66, -6.004], [0.0, 9.905, -4.002], [0.0, 4.245, -4.002], [-2.001, 8.49, -4.002], [-2.001, 2.83, -4.002], [-2.001, 7.075, -2.001], [2.001, 7.075, -2.001], [0.0, 0.0, -2.001], [0.0, 5.66, -2.001], [0.0, 9.905, 0.0], [0.0, 4.245, 0.0], [2.001, 2.83, 0.0], [-2.001, 2.83, 0.0], [-2.001, 7.075, 2.001], [2.001, 7.075, 2.001], [-4.002, 5.66, 2.001], [0.0, 5.66, 2.001], [0.0, 9.905, 4.002], [0.0, 4.245, 4.002], [2.001, 2.83, 4.002], [-2.001, 2.83, 4.002], [-2.001, 7.075, 6.004], [2.001, 7.075, 6.004], [-4.002, 5.66, 6.004], [0.0, 5.66, 6.004], [-0.001, 9.878, 7.969], [-0.002, 4.218, 7.969], [-2.004, 8.482, 8.019], [1.998, 8.481, 8.02], [-0.002, 11.339, 9.863], [-0.003, 5.678, 9.863], [-2.004, 7.1, 10.088], [1.998, 7.099, 10.088], [-0.006, 10.024, 11.916], [-0.006, 4.364, 11.916], [-0.008, 7.21, 12.838], [-0.008, 1.55, 12.839], [-2.006, 4.47, 14.178], [1.997, 4.47, 14.179], [1.996, 7.367, 15.03], [-2.007, 7.367, 15.03], [-0.005, 5.923, 15.725], [-0.005, 0.263, 15.725], [-0.006, 3.115, 16.828], [-0.006, 8.775, 16.828], [1.995, 6.028, 17.921], [-2.007, 6.028, 17.921], [1.995, 3.242, 19.048], [-2.008, 3.242, 19.048], [-0.005, 7.444, 19.622], [-0.005, 1.784, 19.622], [-0.006, 4.658, 20.752], [-0.006, 10.318, 20.752], [1.996, 7.571, 21.844], [-2.006, 7.571, 21.844]]}, "structure_relaxed_in_r2scan": {"lattice_angstrom": [[4.002, 5.66, 0.0], [-4.002, 5.66, 0.0], [1.993, 1.893, 38.628]], "species": ["Si", "Si", "Si", "Si", "Y", "Y", "Y", "Y", "Te", "Te", "Te", "Te", "Be", "Be", "Be", "Be", "Te", "Te", "Te", "Te", "Be", "Be", "Te", "Te", "Be", "Be", "Te", "Te", "Be", "Be", "Te", "Te", "Be", "Be", "Te", "Te", "Be", "Be", "Te", "Te", "Be", "Be", "Te", "Te", "Be", "Be", "Te", "Te", "Be", "Be", "Be", "Be", "Te", "Te", "Te", "Te", "Y", "Y", "Y", "Y", "Si", "Si", "Si", "Si", "Y", "Y", "Y", "Y", "Si", "Si", "Si", "Si", "Y", "Y", "Y", "Y"], "cartesian_positions_angstrom": [[0.004, 2.894, -15.688], [0.004, 8.555, -15.688], [-1.998, 7.135, -15.056], [2.004, 7.135, -15.056], [2.004, 4.368, -14.189], [-1.998, 4.368, -14.189], [0.004, 7.236, -12.871], [0.004, 1.576, -12.871], [0.003, 10.039, -11.91], [0.003, 4.379, -11.91], [2.003, 7.1, -10.066], [-1.999, 7.1, -10.066], [0.002, 11.342, -9.87], [0.002, 5.682, -9.87], [2.002, 8.488, -8.028], [-2.0, 8.488, -8.028], [0.001, 9.887, -7.965], [0.001, 4.227, -7.965], [-2.001, 7.075, -6.004], [2.001, 7.075, -6.004], [-4.002, 5.66, -6.004], [0.0, 5.66, -6.004], [0.0, 9.905, -4.002], [0.0, 4.245, -4.002], [-2.001, 8.49, -4.002], [-2.001, 2.83, -4.002], [-2.001, 7.075, -2.001], [2.001, 7.075, -2.001], [0.0, 0.0, -2.001], [0.0, 5.66, -2.001], [0.0, 9.905, 0.0], [0.0, 4.245, 0.0], [2.001, 2.83, 0.0], [-2.001, 2.83, 0.0], [-2.001, 7.075, 2.001], [2.001, 7.075, 2.001], [-4.002, 5.66, 2.001], [0.0, 5.66, 2.001], [0.0, 9.905, 4.002], [0.0, 4.245, 4.002], [2.001, 2.83, 4.002], [-2.001, 2.83, 4.002], [-2.001, 7.075, 6.004], [2.001, 7.075, 6.004], [-4.002, 5.66, 6.004], [0.0, 5.66, 6.004], [-0.001, 9.884, 7.964], [-0.001, 4.223, 7.964], [-2.002, 8.486, 8.028], [2.0, 8.486, 8.028], [-0.002, 11.334, 9.873], [-0.002, 5.674, 9.873], [-2.003, 7.092, 10.065], [1.999, 7.092, 10.065], [-0.003, 10.015, 11.909], [-0.003, 4.355, 11.909], [-0.004, 7.195, 12.863], [-0.004, 1.534, 12.863], [-2.005, 4.459, 14.192], [1.997, 4.459, 14.192], [1.997, 7.346, 15.054], [-2.005, 7.346, 15.054], [-0.004, 5.922, 15.705], [-0.004, 0.262, 15.705], [-0.004, 3.095, 16.826], [-0.004, 8.756, 16.826], [1.997, 6.047, 17.922], [-2.006, 6.047, 17.922], [1.997, 3.258, 19.023], [-2.005, 3.258, 19.023], [-0.005, 7.446, 19.616], [-0.005, 1.786, 19.616], [-0.004, 4.657, 20.723], [-0.004, 10.317, 20.723], [1.996, 7.613, 21.807], [-2.006, 7.613, 21.807]]}}], "notes_on_the_results": {"notes": ["in cell 1 the two interfaces together are rich in the semiconductor's anions, as the search could choose among a face's endings and add atoms; a real contact with fewer to draw on could have another barrier", "a negative interface energy may mean that the two crystals gain by reacting, or may come from where a free chemical potential was put in its range. The barrier is that of the arrangements found, and another search could give a different one", "the search could add or remove atoms at the chemical potentials given, as if from a reservoir, and the interface energy includes what that gained; had the two crystals been their only source, with pure elements left over, the same cells would give 0.06 J/m², or less if those elements reacted in turn"]}, "run_times": ["structure search with the learned potential PET-MAD, 6 runs (76 to 165 atoms): 292 to 1,007 s each on 16 vCPUs (AMD EPYC, Intel Xeon).", "r²SCAN relaxation in our DFT code (76 atoms): 57 s on 16 vCPUs (AMD EPYC).", "r²SCAN single point in our DFT code (76 atoms): 188 s on 16 vCPUs (AMD EPYC)."]}